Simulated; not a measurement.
{"formula": "CaIrZnAl", "space_group": "Amm2", "property": "Bader charges", "method": {"name": "r²SCAN, with Bader's analysis of the density", "program": "our DFT code", "known_error": "In our tests on over 100 crystals, our DFT code's and VASP's mean charges of an element differed by 0.01 e in the median, and by about 0.3 e at most, in perchlorates, where our DFT code's match a calculation with all the electrons."}, "notes": ["Sites are numbered by element in the order of the structure's list, and are given only where an element's atoms differ by 0.05 e or more.", "A Bader charge is not an oxidation state: in a salt it's usually smaller, and in an alloy it also counts how the atoms share the space.", "Our own script averages the atoms' charges, and gives any maximum of the density on a bond between two like atoms of a non-metal or metalloid to those atoms.", "Electrons between the atoms, as in an electride, count as an atom's unless the density has a maximum there.", "The values leave out spin–orbit coupling."], "values": {"mean_charges_e": {"Ca": 1.39, "Ir": -2.8, "Zn": -0.04, "Al": 1.45}, "charges_of_unlike_sites_e": {"Ir1": -3.18, "Ir2": -2.42}, "mean_basin_volumes_Å3": {"Ca": 14.3, "Ir": 33.3, "Zn": 18.8, "Al": 12.0}}, "structure": {"cell": {"a": 7.201, "b": 4.104, "c": 10.621}, "sites": [["Ca", "2a", 0, 0, 0], ["Ca", "2b", 0.5, 0, 0.1146], ["Ir", "2a", 0, 0, 0.271], ["Ir", "2b", 0.5, 0, 0.8307], ["Zn", "4c", 0.3104, 0, 0.3972], ["Al", "4c", 0.1916, 0, 0.7285]], "relaxed_in": "r²SCAN", "starting_structure": "a calculated one from the Open Quantum Materials Database"}, "ground_state": {"method": "r²SCAN", "program": "our DFT code", "energy_above_hull_meV_per_atom": 87, "magnetic_order": "none"}, "run_times": {"this_property": ["Our DFT code, r²SCAN single point with Bader charges (8 atoms, 540 k-points): 65 s on 4 vCPUs (Intel Xeon)."]}}